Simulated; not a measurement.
{"formula": "SrUO3", "space_group": "Pnma", "property": "Bader charges", "method": {"name": "r²SCAN+U (U = 1 eV on uranium), with Bader's analysis of the density", "program": "our DFT code", "known_error": "In our tests on over 100 crystals, our DFT code's and VASP's mean charges of an element differed by 0.01 e in the median, and by about 0.3 e at most, in perchlorates, where our DFT code's match a calculation with all the electrons."}, "notes": ["A Bader charge is not an oxidation state: in a salt it's usually smaller, and in an alloy it also counts how the atoms share the space.", "Our own script averages the atoms' charges, and gives any maximum of the density on a bond between two like atoms of a non-metal or metalloid to those atoms.", "The values leave out spin–orbit coupling.", "The remaining notes are on the crystal's structure and ground state.", "The ground state's moments on uranium are the spins alone, without the orbital moments that spin–orbit coupling brings. The real moments on uranium, and their order, may be quite different, or they may vanish.", "In our tests on UO₂, CeO₂ and CeF₃, the gap in r²SCAN+U was about 1 to 3 eV too narrow (against the measured gaps in Chen and Kaltsoyannis, J. Phys. Chem. C 126, 11426, 2022; Lukens et al., Chemical Science, 2023; and Itoh et al., Journal of Luminescence, 2009).", "r²SCAN+U can choose the wrong magnetic order, or give one to a crystal that really has none."], "structure": {"cell": {"a": 6.229, "b": 8.629, "c": 6.007}, "sites": [["Sr", "4c", 0.0478, 0.25, 0.4874], ["U", "4a", 0, 0, 0], ["O", "4c", 0.4472, 0.25, 0.6098], ["O", "8d", 0.1998, 0.5586, 0.7019]], "relaxed_in": "r²SCAN+U (U = 1 eV on uranium)", "starting_structure": "a calculated one from the Alexandria database"}, "values": {"mean_charges_e": {"Sr": 1.6, "U": 2.53, "O": -1.38}, "mean_basin_volumes_Å3": {"Sr": 17.2, "U": 17.1, "O": 15.5}}, "ground_state": {"method": "r²SCAN+U", "program": "our DFT code", "energy_above_hull_meV_per_atom": 23, "magnetic_order": "ferromagnetic"}, "run_times": {"this_property": ["Our DFT code, r²SCAN+U single point with Bader charges (20 atoms, 180 k-points, spin-polarised): 92 s on 16 vCPUs (Intel Xeon)."]}}